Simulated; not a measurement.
{"formula": "InAlSb2", "space_group": "P-4m2", "property": "point defect", "of": {"defect": "C on Sb's site"}, "method": {"name": "HSE06 supercell at one k-point, with the atoms held where r²SCAN+rVV10 left them after a search in PBEsol, and corrected for its size", "program": "VASP 6.6.1, with our DFT code for the band gap and the permittivities, and pydefect 0.10.1 for the correction", "known_error": "Only two deep acceptors' levels were checked, which were 0.06 and 0.13 eV deeper than measured."}, "notes": ["Charges from +1 to −1 were calculated, in a supercell of 48 atoms whose images lie 11.8 Å apart. There, at one mean-value k-point, away from Γ, VASP relaxed ten defect structures with PBEsol, and then, with r²SCAN+rVV10, the best at each charge that the defect held. A relaxation stops, often at its first step in the second functional, once it is predicted to gain under 4 meV more in the first or 8 meV in the second, and that gain is counted. One that runs out of steps may have up to 50 meV left. The size correction (after Kumagai and Oba) uses a static permittivity of 13.5 to 13.8 by axis.", "Only the nearest neighbours are listed, so longer bonds may be left out.", "A shallow level's depth isn't the hybrid's own, since the model takes its mass and permittivity from the study in r²SCAN.", "The remaining notes are on the crystal's structure and ground state.", "Without spin–orbit coupling, a narrow gap in r²SCAN+rVV10 of a compound of Sb, Te, Hg or Tl can be too wide as well as too narrow.", "With spin–orbit coupling a gap in r²SCAN+rVV10 is usually too narrow, so it needn't be nearer the real one than the gap without."], "caution": "Some of these results are doubtful; see the notes after them.", "values": {"host_band_gap_eV": 1.26, "stable_charges": [0, -1], "transition_levels": [{"charges": "0/-1", "above_valence_band_eV": 0.03, "below_conduction_band_eV": 1.23, "kind": "shallow acceptor"}]}, "structure": {"cell": {"a": 4.476, "c": 6.34}, "sites": [["In", "1a", 0, 0, 0], ["Al", "1c", 0.5, 0.5, 0.5], ["Sb", "2g", 0, 0.5, 0.2669]], "relaxed_in": "r²SCAN+rVV10", "starting_structure": "a calculated one from the Materials Project"}, "ground_state": {"method": "r²SCAN+rVV10", "program": "our DFT code", "energy_above_hull_meV_per_atom": 8, "magnetic_order": "none"}, "notes_on_the_results": {"notes": ["VASP then ran HSE06 on two of the defect's structures and on the perfect cell, with the atoms held. Those are the states that were stable in r²SCAN or might become so, and the hybrid hasn't tested any other charge. The valence-band top is the perfect cell's highest level, moved by r²SCAN's step from its k-point to the true top, and the gap of 1.3 eV is HSE06's by our DFT code. These values leave out spin–orbit coupling, which narrows the ground state's gap by 0.22 eV.", "As the Fermi level rises through the gap, the defect's charge goes from 0 to −1. (0/−1) is shallow: no deeper state of its hole was found, and a hydrogen-like model with a calculated band mass of 0.35 free-electron masses binds it by roughly 0.026 eV. No positive state was found to be stable in the gap.", "Counting from the valence-band top, the study from r²SCAN+rVV10's energies, in the same gap, has (0/−1) shallow, about 0.026 eV from the valence-band top by a hydrogen-like model.", "At a charge of −1, it has 2 Al at 2.02 Å and 2 In at 2.30 Å, where Sb had 2 Al at 2.68 Å and 2 In at 2.81 Å.", "In HSE06 some of the charge is in a band at a charge of 0, so that state is left out.", "These further numbers aren't settled. A state at a charge of 0 isn't counted, since some of the charge is in a band. If it is counted, then by HSE06's own states, at 0 and −1, (0/−1) lies 0.14 eV inside the valence band. The energy of so spread a hole depends on the cell. At its one k-point, the perfect crystal's highest filled level lies 0.46 eV below the valence-band top, and the hole gains up to 0.09 eV by exchange with itself.", "The remaining notes are on the crystal's structure and ground state.", "The crystal lies 8 meV per atom above another structure of this formula, one from Alexandria in space group I-42d."]}, "run_times": {"this_property": ["Our DFT code, r²SCAN single point, 2 runs (4 atoms): 3 s (294 k-points) and 6 s (72 k-points) on 4 vCPUs.", "Our DFT code, r²SCAN single point with band energies, 3 runs (4 atoms): from 4 s (245 k-points, bands at 4 k-points) to 13 s (72 k-points, bands at 66 k-points) on 4 vCPUs (Intel Xeon), summing to 27 s.", "Our DFT code, HSE06 single point with band energies (4 atoms, 108 k-points, bands at 2 k-points): 17 s on 16 vCPUs (AMD EPYC).", "Our DFT code, r²SCAN DFPT Γ-point phonons, permittivity and Born charges with their ground state (4 atoms, 245 k-points, further k-points of its own for the field's response): 78 s on 4 vCPUs (Intel Xeon Platinum 8488C).", "pydefect, finite-size charge corrections, 10 runs: 2 s each on 4 vCPUs (AMD EPYC), summing to 20 s.", "Its runs, timed or not, include those on the perfect crystal, and the semilocal search for the defect's structures."]}}